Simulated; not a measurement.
{"formula": "Sc5As2S", "space_group": "Pnma", "property": "electric field gradients and quadrupole couplings", "method": {"name": "r²SCAN", "program": "dft", "known_error": "In our tests on 74 crystals, 83 quadrupole couplings of various elements lay typically 10% from the measured ones, and within 25% four times in five, though small ones can be far off."}, "notes": ["The gradients are for atoms at rest. Vzz is the tensor's principal value of largest size. A coupling is the size of eQVzz/h, for the isotope's tabulated quadrupole moment Q (Stone, IAEA, INDC(NDS)-0833, 2021). A site's number counts its element's sites in the structure's order."], "caution": "Some of these results are doubtful; see the notes after them.", "values": {"sites": {"Sc1": {"Vzz_1e21_V_per_m2": -1.41, "asymmetry": 0.61, "isotope": "45Sc", "quadrupole_coupling_size_MHz": 7.53, "highest_NQR_line_MHz": 1.55}, "Sc2": {"Vzz_1e21_V_per_m2": 1.17, "asymmetry": 0.99, "isotope": "45Sc", "quadrupole_coupling_size_MHz": 6.2, "highest_NQR_line_MHz": 1.19}, "Sc3": {"Vzz_1e21_V_per_m2": -3.14, "asymmetry": 0.23, "isotope": "45Sc", "quadrupole_coupling_size_MHz": 16.7, "highest_NQR_line_MHz": 3.56}, "Sc4": {"Vzz_1e21_V_per_m2": -3.01, "asymmetry": 0.47, "isotope": "45Sc", "quadrupole_coupling_size_MHz": 16.0, "highest_NQR_line_MHz": 3.35}, "As": {"Vzz_1e21_V_per_m2": -4.28, "asymmetry": 0.64, "Vzz_axis": "at 35° to its shortest bond (to Sc)", "isotope": "75As", "quadrupole_coupling_size_MHz": 32.2, "highest_NQR_line_MHz": 17.2}, "S": {"Vzz_1e21_V_per_m2": 2.51, "asymmetry": 0.5, "isotope": "33S", "quadrupole_coupling_size_MHz": 4.22, "highest_NQR_line_MHz": 2.2}}}, "structure": {"cell": {"a": 10.718, "b": 7.924, "c": 7.133}, "sites": [["Sc", "4c", 0.0006, 0.25, 0.0302], ["Sc", "4c", 0.212, 0.25, 0.3503], ["Sc", "4c", 0.2962, 0.25, 0.8621], ["Sc", "8d", 0.0688, 0.0472, 0.6899], ["As", "8d", 0.1725, 0.5077, 0.0719], ["S", "4c", 0.4878, 0.25, 0.0693]], "relaxed_in": "r²SCAN", "starting_structure": "a calculated one from the Alexandria database"}, "ground_state": {"method": "r²SCAN", "program": "dft", "energy_above_hull_meV_per_atom": 8, "magnetic_order": "none"}, "notes_on_the_results": {"notes": ["By Löwdin's projections, As's p orbital along the axis of Vzz holds 1.39 electrons, and the two across it 1.38 each on average. These counts move charge from anions to cations, so they compare only between sites with like neighbours, and to about 0.03 electron. In our tests an imbalance of under 0.2 electron followed the gradient poorly.", "At Sc1, Sc2, Sc3, Sc4 and S, a coarser mesh of k-points may change the gradient by up to a quarter, or by 0.04 × 10²¹ V/m² where it is small.", "Where the asymmetry is near 1, Vzz's sign and axis say little."]}, "run_times": {"this_property": ["r²SCAN single point with electric field gradients, 2 runs (32 atoms): 25 s (96 k-points) and 37 s (180 k-points) on 16 vCPUs (AMD EPYC).", "r²SCAN single point (32 atoms, 150 k-points): 54 s on 16 vCPUs (AMD EPYC).", "Together these used 31 vCPU-minutes."]}}